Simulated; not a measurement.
{"property": "hyperfine couplings of a paramagnetic defect, as ESR and ENDOR would see them", "host": "bulk hexagonal BN", "formula": "BN", "defect": "Be on a site of B next to C on a site of N", "symbol": "Be_B–C_N", "charge": 0, "spin_S": "1", "method": "Every coupling is calculated by DFT, and not measured, in the plane-wave PAW program VASP 6.6.1 (a patched build), with the tensors as in Szász, Hornos, Marsman and Gali (Phys. Rev. B 88, 075202). Each is under its method's name: the screened hybrid HSE06; DD-PBE0, an unscreened hybrid with a share of 1/ε∞ = 0.262 of exact exchange (with ε∞ from r²SCAN in our DFT code); the meta-GGA r²SCAN; or the GGA PBEsol. With less exact exchange a trapped carrier tends to spread further. The cell has 168 sites, on the measured lattice (Wyckoff, Crystal Structures, volume 1, 1963), with the Γ point alone, a cutoff of 400 eV and the PAW files B, Be_sv, C and N. The starting structure and the spin came from an earlier search over sites, shapes and spins, in r²SCAN and HSE06 in our DFT code. HSE06 relaxed it at that spin, aiming at forces under 0.05 eV/Å. Each method was then made self-consistent at that one structure and spin, from HSE06's orbitals. The contact term includes VASP's perturbative term for the core's polarisation at B, C and N, which VASP finds with a GGA's potential in every method. The calculation is scalar-relativistic, with no spin–orbit coupling, and so has no g shift and no orbital term. It has no vibrations either. Nuclear spins, moments and abundances are from EasySpin's table, after Stone (IAEA INDC(NDS)-0658 and 0650).", "lab_check": "For nuclei other than transition-metal guests' own, the method passed its check against 73 measured couplings of 45 centres: HSE06's median error in a coupling's size was 7%, with 65 within 30%. DD-PBE0's was 7%, r²SCAN's 10% and PBEsol's 19%. HSE06's median error in 16 measured quadrupole couplings' sizes was 8%, and 58 of 71 centres had the point group of their source's model. Signs weren't checked, and many of the measured values were read from abstracts or from others' tables. Another 8 measured centres have no finished calculation.", "known_error": "In tests in HSE06 on a few centres, the largest coupling of the atom with the most spin changed by up to 7% in a cell twice as large (5 centres, in SiC, AlN, Si₃N₄ and HfO₂), by up to 3% with a higher cutoff and finer grids (9 centres), and by under 1% when relaxed further (10). In the first two of those tests, weaker couplings changed by up to 11% and 6%. All of those were at the Γ point. For five more centres in smaller cells of InGaZnO₄, In₂O₃ and ZnO, three of them at a mean-value point, the higher cutoff and finer grids changed none by over 4%. In narrower gaps the spin reaches further, and the errors are larger: for Se⁺ in Si, in PBEsol, 512 sites on a mesh changed the nearest Si's coupling by about 20%, and a weaker one by over a factor of two. Each PAW file was tested on a few small radicals or free ions, against all-electron X2C in PySCF in the same functional, with the coupling's operator by our own code. Each isotope below has VASP's error in a for the worst test with s-like spin, and for the worst with pure p or d spin, whose a comes from polarisation alone, where there was such a test. Those errors are percentages of the all-electron HSE06 value, and a positive one lies on the side away from zero. With p or d spin, much of r²SCAN's and PBEsol's difference from HSE06 in a is this error in the core's treatment, so b and the atoms' spins compare the functionals more fairly. The field gradients weren't tested in that way. Quadrupole couplings of B, Zn, Ga, Ge and In may be somewhat off. Searching 61 defects again, with three times the random moves, found a lower state at 7 of their 183 stable charges (4%).", "definitions": "Couplings are for H = S·A·I, with the state's whole spin S, and include the sign of the isotope's magnetic moment. The isotropic part a is the contact term. The axial part b is half of the dipolar principal value of largest size, so an axial tensor has a + 2b along its axis and a − b across it. At g = 2, 28.0 MHz splits a line by 1 mT. Vzz is the electric field gradient's principal value of largest size, and η is |Vxx − Vyy|/|Vzz|. In the methods other than HSE06, b and Vzz are from the principal values whose axes lie nearest to HSE06's. An atom's spin is the net spin, in electrons, of all the space that is nearer to it than to any other atom, so a vacancy's is shared among its neighbours. The parts by angular momentum are those within its PAW sphere, which misses much of a diffuse orbital and can take in some of a neighbour's. Places are in Å from the defect's middle. They and the axes are in the Cartesian frame of the primitive cell below. A small v is a vacancy.", "notes": ["Another state, with S = 0, was relaxed too, and in HSE06 lies 0.02 eV above this one, which is too close to tell which is the ground state.", "The quadrupole coupling of Be may be somewhat too large, through its PAW file.", "In r²SCAN the a of Be is a little rough. "], "structure_in_HSE06": {"in_words": "One Be lies on a 3-fold site of B, with 2 N at 1.51 Å and 1 C at 1.76 Å. One C lies on a 3-fold site of N, with 2 B at 1.50 Å and 1 Be at 1.76 Å. Those two atoms are 1.76 Å apart.", "atoms_as_element_x_y_z_spin": ["Be 0.00 -0.88 0.01 0.18", "C 0.00 0.88 -0.01 1.26", "B -1.38 1.47 0.00 0.05", "B 1.38 1.47 0.00 0.05", "N 1.38 -1.51 0.01 0.04", "N -1.38 -1.51 0.01 0.04"]}, "spin_on_all_atoms_by_element": {"HSE06": {"B": 0.15, "Be": 0.18, "C": 1.26, "N": 0.41}, "DD-PBE0": {"B": 0.15, "Be": 0.18, "C": 1.26, "N": 0.4}, "r²SCAN": {"B": 0.13, "Be": 0.17, "C": 1.23, "N": 0.47}, "PBEsol": {"B": 0.2, "Be": 0.17, "C": 1.11, "N": 0.52}}, "isotopes": {"¹³C": {"I": "1/2", "γ/2π_MHz/T": 10.708, "natural_abundance_percent": 1.07, "tests_on_radicals": {"with s-like spin": {"all_electron_a_in_HSE06_MHz": 288, "VASP's_error_percent": {"HSE06": 1, "r²SCAN": 9, "PBEsol": 5}}, "with pure p spin": {"all_electron_a_in_HSE06_MHz": 83.2, "VASP's_error_percent": {"HSE06": 5, "r²SCAN": 40, "PBEsol": 19}}, "VASP's_error_in_b_in_HSE06_percent": 3}}, "⁹Be": {"I": "3/2", "γ/2π_MHz/T": -5.983, "Q_barn": 0.0529, "natural_abundance_percent": 100.0, "tests_on_radicals": {"with s-like spin": {"all_electron_a_in_HSE06_MHz": -180, "VASP's_error_percent": {"HSE06": 0, "r²SCAN": -8, "PBEsol": 1}}, "VASP's_error_in_b_in_HSE06_percent": -4}}, "¹¹B": {"I": "3/2", "γ/2π_MHz/T": 13.663, "Q_barn": 0.04059, "natural_abundance_percent": 80.1, "tests_on_radicals": {"with s-like spin": {"all_electron_a_in_HSE06_MHz": 375, "VASP's_error_percent": {"HSE06": 1, "r²SCAN": 2, "PBEsol": 4}}, "with pure p spin": {"all_electron_a_in_HSE06_MHz": -22.0, "VASP's_error_percent": {"HSE06": 99, "r²SCAN": -81, "PBEsol": 5}}, "VASP's_error_in_b_in_HSE06_percent": 2}}, "¹⁴N": {"I": "1", "γ/2π_MHz/T": 3.078, "Q_barn": 0.02044, "natural_abundance_percent": 99.632, "tests_on_radicals": {"with s-like spin": {"all_electron_a_in_HSE06_MHz": 127, "VASP's_error_percent": {"HSE06": 2, "r²SCAN": 13, "PBEsol": 5}}, "with pure p spin": {"all_electron_a_in_HSE06_MHz": 26.2, "VASP's_error_percent": {"HSE06": 6, "r²SCAN": 67, "PBEsol": 22}}, "VASP's_error_in_b_in_HSE06_percent": 3}}}, "about_the_shells": "No symmetry was imposed on the runs. The approximate point group has those of the crystal's operations that keep the nearby atoms within 0.07 Å (0.2 Å in a flexible network, if its bonds match), and the main spins and their couplings within 15%, in HSE06 or on a mesh if one was run. Spins and tensors are averaged over it, since the supercell and its k-point often have less symmetry than the defect. Where they split like nuclei by more than that, the group found is too low. A shell is the nuclei of one element that lie about as far from the defect's middle and whose principal values match within about 5% of the largest, by symmetry or by chance. Its values are their mean, and its place, neighbours and axis are those of one of them. Only the defect's own atoms, those with the most spin and the most strongly coupled are given, and none that lies nearly as close to the defect's image in the next cell. The values are for one frozen structure, whose spin can be gathered on fewer atoms than ESR finds. A real centre that hops or tunnels between like distortions shows their average, and one on another of the host's sites may differ.", "approximate_point_group": "C2v", "shells": [{"nucleus": "¹³C", "count": 1, "role": "the defect's own and the one with the most spin in HSE06", "place_Å": "0.00 0.88 -0.01", "neighbours": "2 B at 1.50 Å and 1 Be at 1.76 Å", "spin_on_each_atom": {"HSE06": 1.258, "DD-PBE0": 1.265, "r²SCAN": 1.229, "PBEsol": 1.112}, "spin_in_its_sphere_in_HSE06": {"s": 0.034, "p": 0.718}, "isotropic_a_MHz": {"HSE06": 33.0, "DD-PBE0": 33.5, "r²SCAN": 76.8}, "core's_part_of_a_in_HSE06_MHz": -74.2, "axial_b_MHz": {"HSE06": -33.3, "DD-PBE0": -33.5, "r²SCAN": -33.0, "PBEsol": -29.1}, "principal_values_in_HSE06_MHz": [70.5, 62.1, -33.5], "axis_of_b_in_HSE06": "1.00 0.00 0.00"}, {"nucleus": "⁹Be", "count": 1, "role": "the defect's own", "place_Å": "0.00 -0.88 0.01", "from_the_nearest_atom_with_the_most_spin_Å": 1.76, "neighbours": "2 N at 1.51 Å and 1 C at 1.76 Å", "spin_on_each_atom": {"HSE06": 0.18, "DD-PBE0": 0.18, "r²SCAN": 0.169, "PBEsol": 0.171}, "spin_in_its_sphere_in_HSE06": {"s": 0.008, "p": 0.111}, "isotropic_a_MHz": {"HSE06": -5.57, "DD-PBE0": -5.61, "r²SCAN": -3.9, "PBEsol": -3.01}, "axial_b_MHz": {"HSE06": -3.05, "DD-PBE0": -3.07, "r²SCAN": -2.95, "PBEsol": -2.83}, "principal_values_in_HSE06_MHz": [-11.7, -2.64, -2.38], "axis_of_b_in_HSE06": "0.00 1.00 0.00", "quadrupole_coupling_eQVzz/h_MHz": {"HSE06": -2.71, "DD-PBE0": -2.72, "r²SCAN": -2.57, "PBEsol": -2.51}, "η_in_HSE06": 0.44}, {"nucleus": "¹¹B", "count": 2, "place_Å": "1.38 1.47 0.00", "from_the_nearest_atom_with_the_most_spin_Å": 1.5, "neighbours": "2 N at 1.42 to 1.44 Å and 1 C at 1.50 Å", "spin_on_each_atom": {"HSE06": 0.051, "DD-PBE0": 0.05, "r²SCAN": 0.038, "PBEsol": 0.056}, "spin_in_its_sphere_in_HSE06": {"s": -0.003, "p": 0.012}, "isotropic_a_MHz": {"HSE06": -9.68, "DD-PBE0": -9.7, "r²SCAN": -13.7, "PBEsol": -6.97}, "core's_part_of_a_in_HSE06_MHz": -0.8, "axial_b_MHz": {"HSE06": 3.49, "DD-PBE0": 3.51, "r²SCAN": 3.34, "PBEsol": 3.15}, "principal_values_in_HSE06_MHz": [-13.7, -12.7, -2.7], "axis_of_b_in_HSE06": "0.93 0.37 0.00", "quadrupole_coupling_eQVzz/h_MHz": {"HSE06": 3.84, "DD-PBE0": 3.86, "r²SCAN": 3.89, "PBEsol": 3.56}, "η_in_HSE06": 0.22}, {"nucleus": "¹⁴N", "count": 2, "place_Å": "1.29 2.91 0.00", "from_the_nearest_atom_with_the_most_spin_Å": 2.4, "neighbours": "3 B at 1.44 to 1.46 Å", "spin_on_each_atom": {"HSE06": 0.074, "DD-PBE0": 0.074, "r²SCAN": 0.082, "PBEsol": 0.082}, "spin_in_its_sphere_in_HSE06": {"s": 0.006, "p": 0.055}, "isotropic_a_MHz": {"HSE06": 7.03, "DD-PBE0": 7.07, "r²SCAN": 8.18, "PBEsol": 5.93}, "core's_part_of_a_in_HSE06_MHz": -2.06, "axial_b_MHz": {"HSE06": -1.19, "DD-PBE0": -1.18, "r²SCAN": -1.31, "PBEsol": -1.25}, "principal_values_in_HSE06_MHz": [9.06, 7.37, 4.66], "axis_of_b_in_HSE06": "0.93 -0.36 0.00", "quadrupole_coupling_eQVzz/h_MHz": {"HSE06": 0.21, "DD-PBE0": 0.22, "r²SCAN": 0.17, "PBEsol": 0.07}, "η_in_HSE06": 0.55}, {"nucleus": "¹⁴N", "count": 2, "place_Å": "1.38 -1.51 0.01", "from_the_nearest_atom_with_the_most_spin_Å": 2.75, "neighbours": "2 B at 1.41 to 1.42 Å and 1 Be at 1.51 Å", "spin_on_each_atom": {"HSE06": 0.041, "DD-PBE0": 0.041, "r²SCAN": 0.047, "PBEsol": 0.053}, "spin_in_its_sphere_in_HSE06": {"s": 0.003, "p": 0.033}, "isotropic_a_MHz": {"HSE06": 3.51, "DD-PBE0": 3.53, "r²SCAN": 4.24, "PBEsol": 2.85}, "core's_part_of_a_in_HSE06_MHz": -1.2, "axial_b_MHz": {"HSE06": 1.24, "DD-PBE0": 1.23, "r²SCAN": 1.37, "PBEsol": 1.42}, "principal_values_in_HSE06_MHz": [6.0, 2.5, 2.04], "axis_of_b_in_HSE06": "-0.55 0.84 0.00", "quadrupole_coupling_eQVzz/h_MHz": {"HSE06": -1.7, "DD-PBE0": -1.7, "r²SCAN": -1.79, "PBEsol": -1.72}, "η_in_HSE06": 0.07}, {"nucleus": "¹¹B", "count": 2, "place_Å": "-1.29 -2.92 0.00", "from_the_nearest_atom_with_the_most_spin_Å": 4.02, "neighbours": "3 N at 1.42 to 1.47 Å", "spin_on_each_atom": {"HSE06": 0.008, "DD-PBE0": 0.008, "r²SCAN": 0.009, "PBEsol": 0.011}, "spin_in_its_sphere_in_HSE06": {"s": 0.002, "p": 0.006}, "isotropic_a_MHz": {"HSE06": 3.62, "DD-PBE0": 3.62, "r²SCAN": 3.82, "PBEsol": 3.87}, "core's_part_of_a_in_HSE06_MHz": -0.46, "axial_b_MHz": {"HSE06": 0.93, "DD-PBE0": 0.92, "r²SCAN": 1.02, "PBEsol": 1.09}, "principal_values_in_HSE06_MHz": [5.48, 2.83, 2.54], "axis_of_b_in_HSE06": "0.03 1.00 0.00", "quadrupole_coupling_eQVzz/h_MHz": {"HSE06": 3.67, "DD-PBE0": 3.69, "r²SCAN": 3.69, "PBEsol": 3.39}, "η_in_HSE06": 0.11}, {"nucleus": "¹¹B", "count": 2, "place_Å": "2.54 3.62 0.00", "from_the_nearest_atom_with_the_most_spin_Å": 3.74, "neighbours": "3 N at 1.44 to 1.45 Å", "spin_on_each_atom": {"HSE06": 0.008, "DD-PBE0": 0.008, "r²SCAN": 0.009, "PBEsol": 0.01}, "spin_in_its_sphere_in_HSE06": {"s": 0.002, "p": 0.005}, "isotropic_a_MHz": {"HSE06": 3.46, "DD-PBE0": 3.47, "r²SCAN": 3.58, "PBEsol": 3.49}, "core's_part_of_a_in_HSE06_MHz": -0.31, "axial_b_MHz": {"HSE06": 0.98, "DD-PBE0": 0.97, "r²SCAN": 1.05, "PBEsol": 1.02}, "principal_values_in_HSE06_MHz": [5.41, 2.57, 2.39], "axis_of_b_in_HSE06": "0.84 0.54 0.00", "quadrupole_coupling_eQVzz/h_MHz": {"HSE06": 3.7, "DD-PBE0": 3.73, "r²SCAN": 3.73, "PBEsol": 3.43}, "η_in_HSE06": 0.07}, {"nucleus": "¹¹B", "count": 2, "place_Å": "2.57 -0.76 0.00", "from_the_nearest_atom_with_the_most_spin_Å": 3.05, "neighbours": "3 N at 1.41 to 1.47 Å", "spin_on_each_atom": {"HSE06": 0.004, "DD-PBE0": 0.004, "r²SCAN": 0.004, "PBEsol": 0.006}, "spin_in_its_sphere_in_HSE06": {"p": 0.003}, "isotropic_a_MHz": {"HSE06": -1.69, "DD-PBE0": -1.67, "r²SCAN": -2.19, "PBEsol": -1.73}, "core's_part_of_a_in_HSE06_MHz": -0.27, "axial_b_MHz": {"HSE06": 0.54, "DD-PBE0": 0.55, "r²SCAN": 0.52, "PBEsol": 0.45}, "principal_values_in_HSE06_MHz": [-2.27, -2.2, -0.6], "axis_of_b_in_HSE06": "0.92 -0.40 0.00", "quadrupole_coupling_eQVzz/h_MHz": {"HSE06": 3.76, "DD-PBE0": 3.78, "r²SCAN": 3.8, "PBEsol": 3.5}, "η_in_HSE06": 0.21}], "zero_field_splitting": {"about": "It's for H = D(Sz² − S(S+1)/3) + E(Sx² − Sy²), and has only the electrons' magnetic dipole interaction, in one spin-polarised determinant. That leaves out spin–orbit coupling, which matters beside heavier atoms, or where two spins share one atom or a diatomic. It isn't corrected for spin contamination, which can change it by tens of per cent. A D or an E under about 150 MHz can be wholly the supercell's, and where E is near D/3, D's sign means little. Unless symmetry makes it zero, a small E beside a large D is rough, and is given only as a bound. It missed its check against 8 measured centres in diamond, SiC and h-BN: HSE06's median error in D's size was 42%, with 6 too large, and PBEsol's was 23%.", "D_MHz": {"HSE06": 19186, "DD-PBE0": 19410, "r²SCAN": 19309, "PBEsol": 14673}, "size_of_E_MHz": {"HSE06": "under 150", "DD-PBE0": "under 160", "r²SCAN": "under 170", "PBEsol": 162}, "axis_in_HSE06": "1.00 0.00 0.00"}, "agreement_between_methods": {"about": "Each is against HSE06. The overlap is 1 − Σ|s − s′|/Σ(|s| + |s′|) over all atoms, and is 1 where their spins are the same. The counts and the mean are over the shells above that have a principal value of 5 MHz or more in HSE06, and the mean is of the changes' sizes, in the principal value whose axis lies nearest to that of HSE06's largest. DD-PBE0 has nearly HSE06's share of exact exchange in this host, so their agreement is little test.", "DD-PBE0": {"overlap_of_the_atoms'_spins": 1.0, "shells_with_the_same_sign_of_a": "7 of 7", "same_strongest_shell": true, "mean_change_in_the_largest_principal_value_percent": 0}, "r²SCAN": {"overlap_of_the_atoms'_spins": 0.97, "shells_with_the_same_sign_of_a": "7 of 7", "same_strongest_shell": true, "mean_change_in_the_largest_principal_value_percent": 21}, "PBEsol": {"overlap_of_the_atoms'_spins": 0.92, "shells_with_the_same_sign_of_a": "7 of 7", "same_strongest_shell": true, "mean_change_in_the_largest_principal_value_percent": 13}}, "host_crystal": {"space_group": "P6_3/mmc", "primitive_cell_Å": ["2.5040 0.0000 0.0000", "-1.2520 2.1685 0.0000", "0.0000 0.0000 6.6610"], "supercell_matrix": [[-2, 3, -1], [-2, 3, 1], [5, 3, -1]], "nearest_image_Å": 12.8}, "run_times": ["a rough start in PBEsol or PBEsol+U, an HSE06 relaxation, and the couplings in HSE06 and then in the three other methods, in VASP (168 atoms): 4,501 s on 16 vCPUs (AMD EPYC).", "a rough start in PBEsol or PBEsol+U and an HSE06 relaxation of the other state, in VASP (168 atoms): 2,713 s on 16 vCPUs (AMD EPYC)."]}